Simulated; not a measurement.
{"material": "amorphous SiO₂/largely crystalline HfO₂ with an oxide layer of 75% Ge and 25% Gd", "family": "dipole layers between amorphous silica and largely crystalline hafnia", "design": {"dopant": "Gd", "codopant": "Ge", "share": 75}, "added_cations_1e14_per_cm2": {"Gd": 1.81, "Ge": 5.44}, "method": "Learned potentials made this structure. NEP89 quenched the two films, and PET-MAD relaxed them, and then, with every mass set to 25 u, melted the middle of the stack at 5000 K, held it at 3200 K for 4.5 ps, cooled it to 1400 K in 9 ps and then to 100 K, and relaxed it. r²SCAN in VASP at 420 eV (PAW, Γ point, dipole correction) then relaxed it for up to 12 steps, towards 0.12 eV/Å. Atoms tagged 0 stayed where the potentials put them, and those tagged 2 moved as one body. A threshold shift is the vacuum step of a blank, which is the same stack with a layer of HfO₂, less this stack's. The learned potential is poor for open 4f shells, so it melted Y in place of Gd, and only the DFT relaxation tells the two apart. There Gd is trivalent, with its 4f electrons held in the core, so their levels are left out of the gap. Our DFT code has no PAW file of Eu, Gd or Yb with 4f in the core, so VASP calculated these cells. The undoped ones are our DFT code's.", "check_against_measurements": "This method missed its check: for six elements, differences between mean shifts were 0.32 V off, where 0.25 was allowed and predicting no change gives 0.44. That supports a large change's direction, and not its size. The other quantities are unchecked. Measured with Gd alone, in other stacks: about −0.35 V from a cap of unknown dose, though +0.11 V without the gate's silicon overlayer (Caraveo-Frescas et al., Applied Physics Letters, 2012). No measured shift was compared for Ge.", "limits": "There is no silicon channel, gate metal or fixed charge, and the layer was put at the interface by hand. The potentials have no explicit long-range electrostatics. PET-MAD's energies favour large dipoles more than r²SCAN's do, so it probably exaggerates differences between layers. The slab's free faces can set its gap. The melt's height is fixed by an assumed volume for each oxide, which the added thickness mostly repeats.", "note": "This is one small glass. Its step scatters from glass to glass by 0.6 to 1.2 V, depending on the layer, so only the mean of many is a prediction. A state's shares are of its weight inside VASP's PAW spheres, and another division would give other shares.", "zero_of_the_shifts": "The blank only adds HfO₂ to HfO₂, which should shift nothing, yet its vacuum step lies 0.26 ± 0.05 V from that of the stack with no layer, for an unknown cause. So the zero of these shifts is unsure by about that much, and those from the blank were mostly more negative than the measured ones. This layer's mean shift is negative from the blank and positive from the stack with no layer, so the calculation doesn't show which way it moves a threshold.", "threshold_shift_of_all_cells_V": {"mean": -0.176, "standard_error": 0.08, "cells": 125, "mean_from_the_stack_with_no_layer": 0.092}, "r2SCAN": {"vacuum_step_hafnia_less_silica_eV": -1.306, "slab_gap_eV": 3.698, "highest_filled_state_shares": {"Si": 0.0, "O": 0.9, "Hf": 0.09, "Ge": 0.01, "Gd": 0.0}, "lowest_empty_state_shares": {"Si": 0.03, "O": 0.48, "Hf": 0.09, "Ge": 0.37, "Gd": 0.02}, "threshold_shift_V": -0.777, "largest_force_left_eV_per_angstrom": 0.081, "dopants": {"Gd": {"effective_coordination_number": 5.29, "oxygen_bond_angstrom": 2.312, "share_of_its_oxygens_on_Si": 0.3, "share_of_its_oxygens_on_Hf": 0.8}, "Ge": {"effective_coordination_number": 3.97, "oxygen_bond_angstrom": 1.761, "share_of_its_oxygens_on_Si": 0.37, "share_of_its_oxygens_on_Hf": 0.37}}, "Si_O_Si_bridges": 43, "oxygens_on_one_Si": 10, "O_O_bonds": 0}, "structure_from_the_learned_potentials": {"cell_angstrom": [10.5, 10.5, 29.0], "elements": "Si Si Si O O Si O Si O O O O O Si O Si O Si O O O Si O O Si O O O O O Si Si Si O Si Si O Si O O O O Si O Si O O O O O Si Si O O O Si Si O O O Si O O Si O O O O O O O O Hf O O O Hf O O O O O O O O O O O Hf Hf O O O O Hf O Hf Hf Hf Hf Hf O O O O Hf O Hf O Hf Hf O O O O Hf O O Hf O Hf Hf Hf O O Hf Hf O Hf Hf O O O O Hf O O O O O O O O O Ge Gd Ge O O Ge O Ge O O O Gd O Ge O O O O O O Ge O O", "tags": "10000010011110101010001000001111110011000001101000111111111011110110100012221221221222211111122111212121121212221121112221122111221221211122122111111111111111111111111", "positions_angstrom": [[5.569, 5.81, 11.183], [4.351, 6.326, 8.693], [2.448, 8.462, 7.844], [2.838, 4.144, 6.004], [7.627, 9.33, 5.147], [5.653, 1.527, 7.594], [5.187, 0.682, 8.911], [7.677, 0.293, 5.841], [6.146, 0.677, 6.274], [2.553, 9.36, 15.452], [8.597, 4.961, 11.964], [4.218, 6.048, 10.295], [3.812, 7.513, 12.795], [7.079, 5.138, 5.947], [8.511, 10.429, 11.699], [1.261, 4.443, 6.254], [1.199, 3.779, 10.338], [0.442, 7.311, 6.195], [4.415, 8.942, 10.443], [1.574, 8.473, 6.461], [0.241, 3.421, 5.453], [9.214, 2.897, 5.769], [9.792, 0.169, 13.945], [8.537, 1.519, 5.11], [8.112, 7.9, 5.777], [5.745, 7.101, 8.535], [7.882, 7.853, 7.398], [10.353, 6.924, 7.646], [9.256, 4.217, 9.532], [0.576, 0.271, 11.141], [0.048, 7.612, 9.17], [9.624, 10.347, 10.509], [8.227, 5.112, 10.399], [0.347, 6.203, 9.964], [7.291, 6.694, 8.387], [4.309, 4.074, 6.683], [5.31, 9.769, 12.662], [8.586, 0.756, 13.111], [3.362, 9.729, 8.192], [4.557, 2.524, 6.995], [8.149, 4.062, 5.385], [8.451, 0.153, 7.259], [8.473, 1.536, 8.127], [9.66, 8.838, 9.841], [4.036, 10.253, 9.555], [7.405, 5.312, 7.539], [1.47, 8.383, 9.117], [3.285, 7.091, 7.759], [7.002, 2.208, 8.197], [9.685, 7.836, 5.342], [4.888, 8.402, 11.916], [9.239, 3.876, 12.986], [8.241, 6.608, 9.699], [5.373, 5.034, 12.569], [8.706, 2.375, 12.751], [2.013, 0.763, 11.689], [2.744, 0.248, 14.61], [9.184, 1.041, 9.494], [2.143, 2.296, 12.193], [4.376, 4.826, 8.117], [1.59, 3.771, 11.894], [6.079, 7.313, 11.592], [1.649, 1.257, 15.256], [0.328, 4.679, 9.329], [0.984, 4.418, 7.874], [3.07, 0.641, 10.481], [7.21, 0.629, 14.008], [9.368, 2.627, 7.367], [2.481, 10.447, 13.025], [7.318, 6.586, 5.212], [1.026, 5.926, 5.616], [5.529, 4.662, 5.757], [1.439, 9.826, 19.738], [3.801, 6.424, 22.067], [6.288, 1.177, 23.826], [3.801, 9.923, 22.069], [6.125, 3.041, 19.755], [6.33, 6.424, 21.869], [1.083, 6.42, 21.89], [5.036, 4.728, 20.315], [6.287, 4.675, 23.824], [3.488, 1.17, 23.887], [5.121, 1.133, 20.163], [8.728, 8.172, 23.89], [1.042, 4.67, 23.846], [6.288, 8.18, 23.819], [9.057, 2.917, 22.075], [9.025, 4.412, 14.499], [6.227, 9.819, 19.51], [3.993, 8.871, 16.909], [7.459, 1.778, 18.996], [7.466, 4.548, 19.766], [8.152, 9.678, 19.083], [6.33, 9.931, 21.865], [2.34, 6.421, 23.47], [5.452, 8.711, 15.503], [1.408, 6.526, 19.902], [9.129, 4.895, 18.781], [10.175, 1.168, 22.37], [9.184, 0.988, 18.536], [7.581, 9.922, 23.454], [10.442, 8.191, 20.19], [1.084, 9.922, 21.889], [10.188, 3.042, 18.404], [5.142, 5.612, 17.922], [2.339, 2.919, 23.47], [1.659, 4.902, 16.505], [10.172, 4.668, 22.372], [3.869, 4.798, 14.612], [7.58, 6.421, 23.457], [2.339, 9.921, 23.47], [9.057, 9.92, 22.073], [2.685, 10.084, 18.033], [10.404, 1.177, 20.179], [6.332, 2.92, 21.867], [1.202, 2.926, 19.747], [2.416, 1.22, 20.037], [9.647, 1.253, 16.62], [7.58, 2.918, 23.456], [3.488, 8.171, 23.886], [4.919, 4.673, 22.35], [3.479, 4.618, 17.707], [6.124, 6.343, 19.483], [1.085, 2.915, 21.888], [3.803, 2.922, 22.071], [9.472, 8.105, 18.23], [3.728, 1.265, 18.522], [8.062, 6.743, 18.789], [4.918, 8.175, 22.348], [4.92, 1.173, 22.35], [2.5, 8.128, 19.809], [1.044, 8.172, 23.847], [8.726, 4.668, 23.888], [0.087, 9.855, 18.166], [10.173, 8.171, 22.372], [5.972, 8.046, 17.924], [8.495, 4.379, 16.976], [1.775, 6.678, 14.37], [1.044, 1.173, 23.847], [8.73, 1.168, 23.889], [3.018, 7.032, 17.068], [9.058, 6.42, 22.078], [3.487, 4.672, 23.885], [4.766, 3.01, 18.175], [5.523, 0.676, 13.659], [0.085, 9.952, 15.735], [1.553, 6.642, 16.114], [0.342, 3.933, 12.906], [0.236, 7.751, 16.375], [5.174, 3.853, 13.822], [6.613, 4.881, 10.327], [3.124, 6.038, 13.481], [6.391, 3.747, 15.063], [7.11, 6.478, 15.483], [0.09, 6.332, 18.391], [0.535, 2.897, 16.26], [2.26, 2.663, 17.838], [6.823, 8.013, 16.331], [2.427, 4.797, 19.384], [10.499, 4.646, 20.33], [5.127, 2.303, 13.006], [2.602, 4.976, 12.204], [8.392, 8.758, 16.539], [5.145, 10.406, 17.89], [7.671, 4.846, 15.548], [4.292, 0.704, 14.923], [5.381, 8.15, 20.253]]}, "structure_after_r2SCAN": {"cell_angstrom": [10.5, 10.5, 29.0], "elements": "Si Si Si O O Si O Si O O O O O Si O Si O Si O O O Si O O Si O O O O O Si Si Si O Si Si O Si O O O O Si O Si O O O O O Si Si O O O Si Si O O O Si O O Si O O O O O O O O Hf O O O Hf O O O O O O O O O O O Hf Hf O O O O Hf O Hf Hf Hf Hf Hf O O O O Hf O Hf O Hf Hf O O O O Hf O O Hf O Hf Hf Hf O O Hf Hf O Hf Hf O O O O Hf O O O O O O O O O Ge Gd Ge O O Ge O Ge O O O Gd O Ge O O O O O O Ge O O", "tags": "10000010011110101010001000001111110011000001101000111111111011110110100012221221221222211111122111212121121212221121112221122111221221211122122111111111111111111111111", "positions_angstrom": [[5.538, 5.788, 11.196], [4.351, 6.326, 8.693], [2.448, 8.462, 7.844], [2.838, 4.144, 6.004], [7.627, 9.33, 5.147], [5.653, 1.527, 7.594], [5.164, 0.698, 8.917], [7.677, 0.293, 5.841], [6.146, 0.677, 6.274], [2.512, 9.306, 15.526], [8.579, 4.93, 11.957], [4.196, 6.039, 10.292], [3.728, 7.48, 12.77], [7.079, 5.138, 5.947], [8.464, 10.401, 11.692], [1.261, 4.443, 6.254], [1.148, 3.742, 10.348], [0.442, 7.311, 6.195], [4.419, 8.921, 10.43], [1.574, 8.473, 6.461], [0.241, 3.421, 5.453], [9.214, 2.897, 5.769], [9.691, 0.131, 13.98], [8.537, 1.519, 5.11], [8.112, 7.9, 5.777], [5.745, 7.101, 8.535], [7.882, 7.853, 7.398], [10.353, 6.924, 7.646], [9.228, 4.212, 9.513], [0.537, 0.246, 11.162], [0.045, 7.599, 9.176], [9.594, 10.332, 10.517], [8.201, 5.095, 10.398], [0.336, 6.185, 9.959], [7.291, 6.694, 8.387], [4.309, 4.074, 6.683], [5.213, 9.73, 12.689], [8.509, 0.724, 13.112], [3.362, 9.729, 8.192], [4.557, 2.524, 6.995], [8.149, 4.062, 5.385], [8.451, 0.153, 7.259], [8.473, 1.536, 8.127], [9.653, 8.825, 9.839], [4.028, 10.244, 9.567], [7.405, 5.312, 7.539], [1.47, 8.368, 9.117], [3.285, 7.091, 7.759], [7.002, 2.208, 8.197], [9.685, 7.836, 5.342], [4.829, 8.368, 11.922], [9.193, 3.839, 12.99], [8.226, 6.598, 9.708], [5.345, 5.015, 12.581], [8.66, 2.338, 12.749], [1.974, 0.72, 11.727], [2.659, 0.193, 14.674], [9.167, 1.034, 9.498], [2.105, 2.261, 12.205], [4.376, 4.826, 8.117], [1.544, 3.732, 11.906], [6.037, 7.292, 11.618], [1.534, 1.162, 15.346], [0.308, 4.659, 9.328], [0.984, 4.418, 7.874], [3.048, 0.577, 10.529], [7.115, 0.611, 13.972], [9.368, 2.627, 7.367], [2.379, 10.406, 13.085], [7.318, 6.586, 5.212], [1.026, 5.926, 5.616], [5.529, 4.662, 5.757], [1.204, 9.676, 19.812], [3.589, 6.288, 22.12], [6.076, 1.042, 23.88], [3.589, 9.788, 22.122], [5.9, 2.888, 19.819], [6.118, 6.288, 21.923], [0.871, 6.284, 21.944], [4.831, 4.582, 20.375], [6.075, 4.54, 23.877], [3.277, 1.034, 23.94], [4.862, 1.002, 20.247], [8.516, 8.036, 23.943], [0.831, 4.535, 23.9], [6.076, 8.045, 23.873], [8.845, 2.781, 22.128], [8.937, 4.36, 14.502], [6.037, 9.723, 19.611], [3.814, 8.717, 17.032], [7.192, 1.527, 19.123], [7.233, 4.366, 19.726], [7.942, 9.507, 19.142], [6.118, 9.795, 21.919], [2.128, 6.285, 23.523], [5.239, 8.585, 15.578], [1.17, 6.391, 19.962], [8.926, 4.758, 18.827], [9.963, 1.033, 22.423], [8.952, 0.821, 18.621], [7.369, 9.786, 23.508], [10.217, 8.039, 20.255], [0.872, 9.786, 21.942], [9.942, 2.888, 18.497], [4.937, 5.442, 17.996], [2.127, 2.784, 23.523], [1.533, 4.766, 16.558], [9.96, 4.533, 22.426], [3.793, 4.748, 14.599], [7.369, 6.286, 23.51], [2.128, 9.785, 23.524], [8.845, 9.784, 22.126], [2.454, 9.925, 18.124], [10.162, 1.035, 20.251], [6.12, 2.784, 21.92], [0.966, 2.786, 19.813], [2.161, 1.075, 20.113], [9.435, 1.091, 16.716], [7.368, 2.782, 23.509], [3.276, 8.035, 23.939], [4.707, 4.538, 22.404], [3.275, 4.453, 17.834], [5.921, 6.211, 19.529], [0.873, 2.78, 21.941], [3.591, 2.787, 22.124], [9.252, 7.959, 18.282], [3.479, 1.106, 18.621], [7.862, 6.588, 18.86], [4.706, 8.039, 22.402], [4.708, 1.038, 22.403], [2.258, 7.989, 19.906], [0.832, 8.037, 23.9], [8.515, 4.532, 23.941], [-0.145, 9.709, 18.254], [9.961, 8.036, 22.425], [5.774, 7.868, 17.98], [8.415, 4.257, 16.972], [1.724, 6.622, 14.428], [0.832, 1.037, 23.9], [8.518, 1.032, 23.942], [2.827, 6.913, 17.19], [8.846, 6.285, 22.131], [3.275, 4.537, 23.938], [4.534, 2.836, 18.263], [5.423, 0.668, 13.64], [-0.035, 9.834, 15.791], [1.416, 6.511, 16.162], [0.295, 3.887, 12.922], [0.093, 7.616, 16.426], [5.087, 3.806, 13.803], [6.587, 4.873, 10.331], [3.06, 6.012, 13.493], [6.313, 3.609, 15.038], [6.925, 6.34, 15.501], [-0.128, 6.191, 18.44], [0.291, 2.793, 16.317], [2.021, 2.528, 17.949], [6.613, 7.859, 16.377], [2.186, 4.663, 19.475], [10.259, 4.517, 20.386], [5.048, 2.275, 12.938], [2.542, 4.952, 12.204], [8.198, 8.574, 16.599], [4.912, 10.247, 18.009], [7.56, 4.734, 15.554], [4.197, 0.726, 14.909], [5.188, 8.03, 20.31]]}, "run_times": ["melt and quench of 2 cells with the learned potential PET-MAD, 64 runs (167 atoms): 2,115 to 6,260 s each on 4 vCPUs (AMD EPYC, Intel Xeon).", "r²SCAN relaxation in VASP, 127 runs (167 atoms): 898 to 16,058 s each on 16 vCPUs (AMD EPYC, Intel Xeon).", "HSE06 single point in VASP, 4 runs (167 atoms): 1,691 to 2,529 s each on 16 vCPUs (AMD EPYC).", "r²SCAN relaxation in VASP, with no result as it passed its time limit: 24,004 s on 16 vCPUs (AMD EPYC)."]}